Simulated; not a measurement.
{"subject": "Diffusion of one Rh adatom on Rh(111) with Pd in a quarter of its top layer", "series": ["Rh adatoms on Rh(111), with a solute in a quarter of its top layer, in which the solute changes"], "substrate": "The cell has Pd₄Rh₆₀ and one adatom, in 10.69 × 10.69 Å at 60°, and is 22.1 Å high. It was cut from the fcc crystal (a = 3.780 Å in PBEsol), with close-packed rows along x, and its lowest 32 atoms are held. The added element's arrangement is a chosen model, p(2×2), and wasn't compared with others, such as mixed, clustered or misfitted ones. The clean slab was relaxed in each semilocal method, also from one random shake, which found nothing lower by over 0.02 eV. No other reconstruction was tried, whatever the real face does.", "method": {"PBEsol": "Plane-wave PAW in the DFT code, with a cutoff of 420 eV (the middle of a smooth one), 3 × 3 k-points centred on Γ, Gaussian smearing of 0.15 eV extrapolated to zero, and a dipole correction. Spin is collinear, with a free moment. Each site and saddle is converged to 0.03 eV/Å on DFT's own forces, and each saddle's DFT curvature along its path is negative or nearly zero, unless a doubt says otherwise. Forces had an SCF tolerance of 1e-6 eV an atom, which is looser than the default. Each energy had the default, and the program's search for lower electronic states. In a magnetic slab that search keeps the order of the slab's moments.", "r²SCAN+rVV10": "Converged in the same way at its own lattice constant (+0.2%), with a cutoff of 450 eV. Its points began at PBEsol's, and it had no search of its own for other sites or paths.", "RPBE": "Converged in the same way at its own lattice constant (+1.9%), with a cutoff of 420 eV. Its points began at PBEsol's, and it had no search of its own for other sites or paths.", "search": "The learned potential PET-MAD-S v1.6.0 and then PET-OMAD-S v1.0.0, corrected to this case's 17 PBEsol points, proposed the structures. From 9 unlike places it found 2 sites and traced 1 path between sites, and 5 exchanges with one surface atom, of which DFT followed the lowest if it came within about 0.6 eV of the hops. Every energy here is DFT's, but which sites a saddle joins, and the stability of each point in other directions, rest on that corrected potential. An exchange that DFT didn't follow can still end far below the adatom's lowest site.", "left_out": "The energies have no zero-point or thermal part, and no spin–orbit coupling. The cell is neutral, and the surface has no defects but those named."}, "known_errors": ["No measurement on a strained, capped, alloyed or partly covered metal was compared. Against 87 measured barriers on flat faces, mostly of metals, r²SCAN+rVV10's median error is 26% (0.08 eV), more often too high than too low, which misses our mark of 20%. Between cases that share an adatom or a substrate and differ by over 0.1 eV, it has the right order in 169 of 186 pairs, with a mean error of 47% of the mean difference. The measurements have errors too, and those of different laboratories sometimes differ severalfold. On the 67 that all three have, the median errors are 25% in r²SCAN+rVV10, 26% in PBEsol and 19% in RPBE.", "Against 26 measured adsorption energies of metal atoms, nearly all on metals, r²SCAN+rVV10's median error is 26% (0.53 eV; always guessing the measured median gives 15%), and it binds too strongly in 21. That misses our mark of 10%.", "A harder search from other starts, begun on another potential, was made for 24 random cases of this sort. It changed none of 31 barriers by over 0.03 eV, and 2 more had a value in only one of the searches. Rearranged structures are only met by chance, and it met one over 0.1 eV below the usual search's lowest in 1 of those cases. In one its lowest site was 1.6 eV (20%) higher.", "In 15 random cases on flat metals, two more layers with a finer k-mesh and more vacuum changed barriers by a mean of 0.01 eV (2% of their mean size) and at most 0.03 eV, and adsorption energies by a mean of 0.04 eV (1% or less of their mean size) and at most 0.14 eV. In 1 case the larger cell gave no barrier. In one more the two cells' lowest sites were unlike structures, 2.8 eV apart.", "In 11 random cases on flat metals, a wider cell changed barriers by a mean of 0.01 eV (3% of their mean size) and at most 0.07 eV, and adsorption energies by a mean of 0.04 eV (1% of their mean size) and at most 0.11 eV. In one more the two cells' lowest sites were unlike structures, 1.1 eV apart."], "meanings": "An adsorption energy is from the clean slab and the free atom, and is negative where the atom binds. A barrier for hopping is the highest saddle on the lowest route that was found from the adatom's lowest site to a copy of it, less that site's energy. A structure counts as rearranged, and not as a site, if an atom of the slab has left its place, or if the adatom lies over 2 Å below where it would touch the slab from above (by covalent radii).", "doubts": ["Some of these results are doubtful; see the notes after them."], "energies_eV": {"barrier for hopping, in the easiest direction": {"PBEsol": 0.527, "r²SCAN+rVV10": 0.51, "RPBE": 0.492}, "adsorption energy": {"PBEsol": -5.018, "r²SCAN+rVV10": -4.238, "RPBE": -3.698}}, "agreement_between_methods": ["The barrier for hopping spans 0.035 eV among these 3 methods, or 7% of their mean size.", "The adsorption energy spans 1.320 eV among these 3 methods, or 31% of their mean size.", "They agree on the sign of each energy that more than one of them gives."], "rates_per_second": {"about": "At 25, 100, 250 and 400 °C, for crossing one copy of that saddle from the site that its barrier counts from, by transition-state theory with no tunnelling or recrossing. Every method takes PBEsol's prefactors, which treat the adatom alone, on a held slab, as a quantum harmonic oscillator. The prefactors haven't been checked against measurements, and an error of 0.1 eV in a barrier changes a rate 49-fold at 25 °C and 5.6-fold at 400 °C.", "hopping, in the easiest direction": {"prefactor": "2.4e12, 2.4e12, 2.3e12, 2.3e12 (from vibrations of 2.8, 2.8 and 5.8 THz at the site, and 3.4 and 5.9 THz across the saddle)", "PBEsol": "2.9e3, 1.8e5, 2.0e7, 2.7e8", "r²SCAN+rVV10": "5.6e3, 3.0e5, 2.9e7, 3.6e8", "RPBE": "1.1e4, 5.3e5, 4.3e7, 4.9e8", "fastest_over_slowest": "3.9, 3, 2.2, 1.8"}}, "routes_in_PBEsol": {"barrier for hopping, in the easiest direction": "Routes of this height span the whole plane. On the corrected potential one of them has 2 moves, of 3.1 and 3.1 Å, and advances by (-5.3, 0.0) Å."}, "sites_and_saddles_in_PBEsol": {"lowest site": {"place": "an hcp hollow (above an atom of the second layer)", "nearest_neighbours_A": "3 Rh at 2.44", "height_over_the_clean_slab's_outermost_atom_A": 1.73, "most_displaced_atom_of_the_slab": "Rh, by 0.09 Å", "adatom's_Bader_charge_e": 0.02, "adatom's_Hirshfeld_moment_muB": 0.0, "change_in_the_work_function_eV": -0.43, "atoms_around_the_adatom_A": "Rh 0.00 0.00 0.00; Rh 0.00 -1.63 -1.82; Rh -1.41 0.81 -1.82; Rh 1.41 0.81 -1.82; Pd 2.68 -1.54 -1.71; Pd -2.68 -1.54 -1.71; Pd 0.00 3.09 -1.71; Rh 0.00 0.00 -3.99"}, "saddle of the hop": {"energy_over_the_lowest_site_eV": 0.527, "place": "a bridge", "nearest_neighbours_A": "1 Rh at 2.34, 1 Pd at 2.48", "height_over_the_clean_slab's_outermost_atom_A": 1.84, "most_displaced_atom_of_the_slab": "Pd, by 0.11 Å", "adatom's_Bader_charge_e": 0.04, "adatom's_Hirshfeld_moment_muB": 0.34, "cell's_moment_muB": 0.48, "change_in_the_work_function_eV": -0.42, "adatom's_rough_share_of_the_motion_along_the_path": 0.96, "atoms_around_the_adatom_A": "Rh 0.00 0.00 0.00; Rh -0.61 -1.09 -1.98; Pd 0.80 1.40 -1.89; Rh 2.03 -0.97 -1.89; Rh -1.86 1.29 -1.89; Rh 0.76 -3.34 -1.95; Rh -3.27 -1.01 -1.95; Rh 3.45 1.32 -1.95; Rh -0.59 3.65 -1.95; Rh -0.60 0.53 -4.12"}, "other site 1": {"energy_over_the_lowest_site_eV": 0.0, "place": "an fcc hollow (above no atom of the second layer)", "nearest_neighbours_A": "3 Rh at 2.46", "height_over_the_clean_slab's_outermost_atom_A": 1.81, "most_displaced_atom_of_the_slab": "Rh, by 0.06 Å", "adatom's_Bader_charge_e": 0.02, "adatom's_Hirshfeld_moment_muB": 0.0, "change_in_the_work_function_eV": -0.43, "atoms_around_the_adatom_A": "Rh 0.00 0.00 0.00; Rh 1.37 -0.79 -1.88; Rh 0.00 1.58 -1.88; Rh -1.37 -0.79 -1.88; Pd 2.68 1.55 -1.79; Pd 0.00 -3.09 -1.79; Pd -2.68 1.54 -1.79"}}, "clean_surface": {"work_function_eV": {"PBEsol": 5.28, "r²SCAN+rVV10": 5.18, "RPBE": 4.95}, "top_layer's_d_band_centre_from_the_Fermi_level_eV": {"PBEsol": {"Pd": -2.42, "Rh": -1.82}}, "largest_Hirshfeld_moment_of_an_atom_muB": {"PBEsol": 0.0, "r²SCAN+rVV10": 0.63, "RPBE": 0.0}}, "free_atom": {"moment_muB": {"PBEsol": 3.0, "r²SCAN+rVV10": 3.0, "RPBE": 3.0}}, "notes_on_the_results": {"doubts": ["The methods give the adatom unlike spins at its lowest site, with 0.0 μB in PBEsol, 1.3 μB in r²SCAN+rVV10 and 0.0 μB in RPBE.", "The clean slab is magnetic in r²SCAN+rVV10 (up to 0.63 μB on an atom), but not in PBEsol and RPBE. That magnetism may be an error of the functional, which its values then carry."]}, "run_times": ["r²SCAN+rVV10 relaxation of a bulk metal in the DFT code (1 atoms): 9 s on 8 vCPUs (AMD EPYC).", "r²SCAN+rVV10 relaxation of a clean slab (64 atoms): 3,613 s on 16 vCPUs (Intel Xeon).", "PBEsol relaxation of a bulk metal in the DFT code (1 atoms): 8 s on 8 vCPUs (AMD EPYC).", "PBEsol relaxation of a clean slab, 2 runs (64 atoms): 54 to 193 s each on 16 vCPUs (AMD EPYC).", "search for sites and paths on the learned potential PET-MAD-S v1.6.0 (65 atoms): 262 s on 8 vCPUs (Intel Xeon).", "PBEsol single points that steer the search in the DFT code, 5 runs (65 atoms): 110 to 158 s each on 16 vCPUs (AMD EPYC, Intel Xeon).", "search for sites and paths on the learned potential PET-OMAD-S v1.0.0, corrected to the DFT points so far, 2 runs (65 atoms): 125 to 158 s each on 8 vCPUs (AMD EPYC, Intel Xeon).", "PBEsol points that settle a minimum, and its search for lower states, in the DFT code, 2 runs (65 atoms): 272 to 280 s each on 16 vCPUs (AMD EPYC).", "PBEsol points that settle a saddle, and its search for lower states, in the DFT code (65 atoms): 363 s on 16 vCPUs (AMD EPYC).", "PBEsol single point of a clean slab, with the search for lower states, in the DFT code (64 atoms): 189 s on 16 vCPUs (AMD EPYC).", "PBEsol states of a free atom in the DFT code (1 atoms): 15 s on 8 vCPUs (AMD EPYC).", "PBEsol single points for the adatom's vibrations in the DFT code, 2 runs (65 atoms): 122 to 365 s each on 16 vCPUs (AMD EPYC).", "r²SCAN+rVV10 single point of a clean slab, with the search for lower states, in the DFT code (64 atoms): 393 s on 16 vCPUs (Intel Xeon).", "r²SCAN+rVV10 states of a free atom in the DFT code (1 atoms): 35 s on 8 vCPUs (AMD EPYC).", "r²SCAN+rVV10 points that settle a minimum, and its search for lower states, in the DFT code, 2 runs (65 atoms): 524 to 607 s each on 16 vCPUs (AMD EPYC).", "r²SCAN+rVV10 points that settle a saddle, and its search for lower states, in the DFT code (65 atoms): 492 s on 16 vCPUs (AMD EPYC).", "RPBE relaxation of a bulk metal in the DFT code (1 atoms): 8 s on 8 vCPUs (AMD EPYC).", "RPBE relaxation of a clean slab, 2 runs (64 atoms): 47 to 439 s each on 16 vCPUs (AMD EPYC, Intel Xeon).", "RPBE single point of a clean slab, with the search for lower states, in the DFT code (64 atoms): 473 s on 16 vCPUs (Intel Xeon).", "RPBE states of a free atom in the DFT code (1 atoms): 13 s on 8 vCPUs (AMD EPYC).", "RPBE points that settle a minimum, and its search for lower states, in the DFT code, 2 runs (65 atoms): 374 to 517 s each on 16 vCPUs (AMD EPYC).", "RPBE points that settle a saddle, and its search for lower states, in the DFT code (65 atoms): 460 s on 16 vCPUs (AMD EPYC)."]}